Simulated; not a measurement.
{"formula": "CaSc2S4", "space_group": "Pnma", "property": "large polarons", "method": {"name": "r²SCAN, by Fröhlich's model and Feynman's solution of it, from the band masses, the Born charges and the vibrations at Γ", "program": "dft", "known_error": "In our tests on six simple semiconductors and halides, the electrons' coupling lay within 20% of the value that follows from measurements in five (listed by Devreese, arXiv:cond-mat/0004497) and was half of it in CuCl (whose measured phonon we took from memory), and holes, edges of d or f bands and compounds of Pb, Bi or Po weren't tested."}, "notes": ["Masses are in electron masses, at the polar phonons' energy from each band edge, and α is the Fröhlich coupling. The model leaves out short-range forces, which can trap a carrier whatever its α.", "The remaining notes are on the crystal's structure and ground state.", "The gap in r²SCAN is typically 20 to 30% too narrow, by our tests."], "values": {"electron_frohlich_coupling": 1.52, "electron_polaron_binding_meV": 67, "electron_polaron_mass_m_e": 0.93, "hole_frohlich_coupling": 1.71, "hole_polaron_binding_meV": 77, "hole_polaron_mass_m_e": 1.3, "mean_longitudinal_polar_phonon_meV": 43}, "structure": {"cell": {"a": 11.541, "b": 3.735, "c": 13.491}, "sites": [["Ca", "4c", 0.2399, 0.25, 0.1668], ["Sc", "4c", 0.0574, 0.25, 0.3879], ["Sc", "4c", 0.0857, 0.25, 0.9033], ["S", "4c", 0.0916, 0.25, 0.5748], ["S", "4c", 0.298, 0.25, 0.831], ["S", "4c", 0.3747, 0.25, 0.533], ["S", "4c", 0.4668, 0.25, 0.285]], "relaxed_in": "r²SCAN", "starting_structure": "a measured one from the Crystallography Open Database"}, "ground_state": {"method": "r²SCAN", "program": "dft", "energy_above_hull_meV_per_atom": 0, "magnetic_order": "none"}, "notes_on_the_results": {"notes": ["ε∞ is 6.73 and ε₀ is 19.1, and 1/ε∞ − 1/ε₀, as a mean over directions, is 0.0962. The longitudinal polar modes that screen most lie between 30 and 51 meV.", "Electrons, at Γ: the conductivity mass is 0.67, and α uses ⟨√m⟩² = 0.76. Summed over the polar modes, α is 1.52, and with a mean phonon of 43 meV the length √(ħ/2mω) is 10.8 Å. The polaron is bound by 66.6 meV, and its mass is 0.93. With the band's anisotropy, the coupling is taken to add to the polaron's mass as α = 1.74 would in a round band. By direction and band, the masses run from about 0.35 to 1.5 or more, so one mass stands for them only roughly.", "Holes, at Γ: the conductivity mass is 0.82, and α uses ⟨√m⟩² = 1.0. Summed over the polar modes, α is 1.71, and with a mean phonon of 44 meV the length √(ħ/2mω) is 9.2 Å. The polaron is bound by 77.1 meV, and its mass is 1.3. With the band's anisotropy, the coupling is taken to add to the polaron's mass as α = 2.45 would in a round band. By direction and band, the masses run from about 0.34 to 3.2 or more, so one mass stands for them only roughly."]}, "run_times": {"this_property": ["r²SCAN DFPT Γ-point phonons, permittivity and Born charges with their ground state (28 atoms, 24 k-points, further k-points of its own for the field's response): 3.0 min on 16 vCPUs (AMD EPYC).", "r²SCAN single point with band energies (28 atoms, 20 k-points, bands at 56 k-points): 26 s on 16 vCPUs (AMD EPYC).", "Together these used 54 vCPU-minutes."]}}